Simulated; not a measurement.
{"formula": "Cu2CdSiTe2Se2", "space_group": "Fmm2", "property": "Pockels effect", "method": {"name": "r²SCAN perturbation theory for χ⁽²⁾, the Raman tensors and the Born charges, and r²SCAN+rVV10 finite displacements for the vibrations at Γ, in a clamped cell at 0 K and at low optical frequency", "program": "The DFT code, with our own scripts for combining those by Veithen, Gonze and Ghosez's formula", "known_error": "The error of these figures isn't known, since our tests against measurement counted no such run."}, "notes": ["Copper's filled 3d levels lie too high in r²SCAN, which often makes the gap far too narrow, so the electrons' response may be several times too large.", "The values leave out spin–orbit coupling.", "The remaining notes are on the crystal's structure and ground state.", "r²SCAN+rVV10 puts Cu's and Ag's filled d levels too high, so such a compound's gap is typically 0.6 to 1.1 eV too narrow, and can close."], "caution": "Some of these results are doubtful; see the notes after them.", "structure": {"cell": {"a": 8.347, "b": 8.419, "c": 11.27}, "sites": [["Cu", "8b", 0.25, 0.25, 0], ["Cd", "4a", 0, 0, 0.2271], ["Si", "4a", 0, 0, 0.7296], ["Te", "8c", 0, 0.2308, 0.8715], ["Se", "8d", 0.2215, 0, 0.6047]], "relaxed_in": "r²SCAN+rVV10", "starting_structure": "a calculated one from the Open Quantum Materials Database"}, "values": {"largest_r_pm_per_V": null, "largest_n3r_pm_per_V": null, "largest_n3r_over_the_permittivity_along_the_field_pm_per_V": null}, "ground_state": {"method": "r²SCAN+rVV10", "program": "dft", "energy_above_hull_meV_per_atom": 32, "magnetic_order": "none"}, "notes_on_the_results": {"notes": ["This run failed a check, so its figures are only in these notes, as calculated, and aren't given as values. In r²SCAN+rVV10 the least direct gap is only 0.58 eV, under our limit of 0.7 eV, below which a response of third order depends strongly on the gap, and may not be converged.", "The electrons' response keeps r²SCAN's own gap, which is about 0.6 eV on its k-mesh, though a mesh can miss the band edges. The cell is clamped, as above its acoustic resonances, so the part that a piezoelectric strain adds is left out.", "r in pm/V, with its electrons' and its ions' parts in brackets, and x, y and z along a, b and c: r₄₂ = −5.62 (−4.66, −0.95), r₂₃ = −4.04 (−4.66, +0.63), r₁₃ = +3.14 (+2.56, +0.58), r₅₁ = +1.92 (+2.38, −0.46), r₃₃ = −0.56 (−1.08, +0.52), and symmetry gives the rest.", "The largest coefficient for any polarisation of the light and direction of the field is 6.12 pm/V, for light polarised at θ = 49° from z and φ = 90° from x, and a field at θ = 65° from z and φ = 90° from x. The clamped permittivity along that field is 12.3.", "Of that coefficient, taken as positive, the electrons give +5.50 pm/V and the ions +0.62. The ions' largest parts come from the vibrations at 189 cm⁻¹ (+0.82 pm/V, with its kinetic energy 54% on Se and 41% on Cu), 41 cm⁻¹ (+0.44 pm/V, with 29% on Cu, 28% on Cd, 26% on Te and 18% on Se) and 87 cm⁻¹ (−0.26 pm/V, with 55% on Te and 36% on Cu).", "The electrons' refractive index n at low frequency is 3.043 for light polarised along a, 3.155 along b and 3.155 along c. A field E changes the refractive index n by −n³rE/2.", "The product n³r reaches 192 pm/V, for about the same light and field as r.", "The ratio of n³r to the clamped permittivity along the field reaches 15.6 pm/V, for about the same light and field as r."]}, "run_times": {"this_property": ["r²SCAN DFPT Raman tensors and χ⁽²⁾ with their ground state (8 atoms, 4×4×4 k-mesh, 7×7×7 k-mesh for the density and further k-points of its own for the field's response): 24 min on 16 vCPUs (AMD EPYC).", "r²SCAN+rVV10 finite-difference Γ-point phonons with their ground state (8 atoms, 200 k-points): 2.5 min on 16 vCPUs (AMD EPYC).", "r²SCAN DFPT permittivity and Born charges with their ground state (8 atoms, 200 k-points, further k-points of its own for the field's response): 70 s on 16 vCPUs (AMD EPYC).", "Together these used 7.4 vCPU-hours."]}}